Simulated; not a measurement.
{"formula": "CaLaPd2P2", "space_group": "P-3m1", "property": "relaxed structure and formation energy", "method": {"name": "r²SCAN", "program": "dft", "known_error": "On compounds other than oxides and halides in our tests, it missed measured formation enthalpies by 0.06 eV per atom and volumes by 1.6% on average. Its competing phases and elements may have used one too. Put on one zero, their energies agreed within 0.13 meV per atom in nine of ten, but about one magnetic run in fifty ended in another state."}, "notes": ["A learned potential took the relaxation's first steps, and DFT finished it. No distortion of lower symmetry was looked for, except any that an order of spins or orbitals brings, so the crystal may be unstable against one.", "The hull is built from a list of measured and predicted phases of these elements, in the same method. Most of those were relaxed by a learned potential and then loosely by DFT, which in a few left the potential's cell as it was.", "In our tests the cohesive energies of 22 transition metals missed by 0.4 eV per atom on average, and a compound carries its elements' errors in proportion.", "The states at the Fermi level are averaged over about 0.1 eV.", "Our list of phases has no other structure of this formula, so none was compared."], "structure": {"cell": {"a": 4.176, "c": 8.125}, "sites": [["Ca", "1a", 0, 0, 0], ["La", "1b", 0, 0, 0.5], ["Pd", "2d", "1/3", "2/3", 0.2403], ["P", "2d", "1/3", "2/3", 0.7488]], "relaxed_in": "r²SCAN", "before_relaxation": {"source": "a calculated one from the Alexandria database", "space_group": "P-3m1", "cell": {"a": 4.192, "c": 8.13}, "sites": [["Ca", "1a", 0, 0, 0], ["La", "1b", 0, 0, 0.5], ["Pd", "2d", "1/3", "2/3", 0.2404], ["P", "2d", "1/3", "2/3", 0.7456]]}}, "values": {"formation_energy_eV_per_atom": -1.302, "energy_above_hull_meV_per_atom": 0, "cohesive_energy_eV_per_atom": 4.8, "band_gap_eV": 0.0, "states_at_fermi_level_per_eV_per_atom": 0.22, "unenhanced_sommerfeld_coefficient_mJ_per_K2_per_mol_of_atoms": 0.52, "density_g_per_cm3": 6.14, "volume_Å3_per_atom": 20.45, "magnetic_order": "none", "dimensions_of_bonding": 3, "is_polar": false, "nearest_neighbours_Å": {"Pd–P": 2.41, "Ca–Pd": 3.1, "La–P": 3.15}, "neighbours": {"Ca": "6 Pd at 3.10 Å and 6 P at 3.16 Å [CaP₆ octahedron, angles 83 to 97°]", "La": "6 P at 3.15 Å and 6 Pd at 3.20 Å [LaP₆ octahedron, angles 83 to 97°]", "Pd": "3 P at 2.41 Å, 3 Ca at 3.10 Å and 3 La at 3.20 Å [PdP₃ trigonal plane]", "P": "3 Pd at 2.41 Å, 3 La at 3.15 Å and 3 Ca at 3.16 Å"}, "lowest_mixture_of_other_formulas": [{"formula": "CaPdP", "space_group": "Pmc2_1", "share_of_atoms": 0.5, "formation_energy_eV_per_atom": -1.133, "structure_is_by_analogy": true}, {"formula": "LaPdP", "space_group": "P6_3/mmc", "share_of_atoms": 0.5, "formation_energy_eV_per_atom": -1.442, "structure_is_from": "the Materials Project"}], "energy_above_that_mixture_meV_per_atom": -14}, "notes_on_the_results": {"notes": ["Through its 6 P, Ca shares faces with 2 La, edges with 6 Ca and 6 Pd, and corners with 12 La and 6 Pd. Through its 6 P, La shares faces with 2 Ca, edges with 6 La and 6 Pd, and corners with 12 Ca and 6 Pd. Through its 3 P, Pd shares edges with 3 Ca and 3 La, and corners with 3 Ca, 3 La and 6 Pd (Pd–P–Pd 120°).", "The formation energy is relative to fcc Ca, double hcp La, fcc Pd (ferromagnetic in r²SCAN, unlike the real metal; the moments lower that metal by about 10 meV per Pd atom) and black P (measured enthalpies usually start from red P or else from white P, which lies higher).", "The relaxed crystal is itself among the listed phases, one from Alexandria.", "No lower state came from starting with parallel spins."]}, "run_times": {"relaxation_and_ground_state": ["The learned potential PET-MAD, first guess at the structure, which DFT may not use (6 atoms): 13 s on 4 vCPUs (AMD EPYC).", "r²SCAN single point, 5 runs (6 atoms): from 8 s (108 k-points, spin-polarised) to 17 s (882 k-points) on 4 vCPUs (AMD EPYC), summing to 59 s.", "r²SCAN relaxation (6 atoms, 375 k-points, 5 steps): 14 s on 4 vCPUs (AMD EPYC).", "r²SCAN single point with band energies (6 atoms, 450 k-points, bands at 212 k-points): 22 s on 4 vCPUs (AMD EPYC).", "Together these used 7.2 vCPU-minutes."]}}